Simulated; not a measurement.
{"material": "amorphous SiO₂/largely crystalline HfO₂ with an oxide layer of 75% Sc and 25% Mo", "family": "dipole layers between amorphous silica and largely crystalline hafnia", "design": {"dopant": "Sc", "codopant": "Mo", "share": 25}, "added_cations_1e14_per_cm2": {"Mo": 1.81, "Sc": 5.44}, "method": "Learned potentials made this structure. NEP89 quenched the two films, and PET-MAD relaxed them, and then, with every mass set to 25 u, melted the middle of the stack at 5000 K, held it at 3200 K for 4.5 ps, cooled it to 1400 K in 9 ps and then to 100 K, and relaxed it. r²SCAN at 500 eV (PAW, Γ point, dipole correction) then relaxed it for up to 12 steps, towards 0.12 eV/Å. Atoms tagged 0 stayed where the potentials put them, and those tagged 2 moved as one body. The undoped stacks' and crystalline oxides' values were calculated beforehand in the DFT code, with the same PAW files. A threshold shift is the vacuum step of a blank, which is the same stack with a layer of HfO₂, less this stack's.", "check_against_measurements": "This method missed its check: for six elements, differences between mean shifts were 0.32 V off, where 0.25 was allowed and predicting no change gives 0.44. That supports a large change's direction, and not its size. The other quantities are unchecked. No measured shift was compared for Mo. Measured with Sc alone, in other stacks: −0.05 V for a whole film of its oxide, with fixed charge taken out (Adachi et al., ECS Transactions 11(4), 157, 2007).", "limits": "There is no silicon channel, gate metal or fixed charge, and the layer was put at the interface by hand. The potentials have no explicit long-range electrostatics. PET-MAD's energies favour large dipoles more than r²SCAN's do, so it probably exaggerates differences between layers. The slab's free faces can set its gap. The melt's height is fixed by an assumed volume for each oxide, which the added thickness mostly repeats.", "note": "This is one small glass. Its step scatters from glass to glass by 0.6 to 1.2 V, depending on the layer, so only the mean of many is a prediction. A state's shares are as the DFT code divides it among the atoms, and another division would give other shares.", "zero_of_the_shifts": "The blank only adds HfO₂ to HfO₂, which should shift nothing, yet its vacuum step lies 0.26 ± 0.05 V from that of the stack with no layer, for an unknown cause. So the zero of these shifts is unsure by about that much, and those from the blank were mostly more negative than the measured ones. This layer's mean shift is negative from the blank and positive from the stack with no layer, so the calculation doesn't show which way it moves a threshold.", "threshold_shift_of_all_cells_V": {"mean": -0.052, "standard_error": 0.078, "cells": 125, "mean_from_the_stack_with_no_layer": 0.204}, "r2SCAN": {"vacuum_step_hafnia_less_silica_eV": 1.061, "slab_gap_eV": 1.807, "highest_filled_state_shares": {"O": 0.95, "Si": 0.0, "Hf": 0.05, "Sc": 0.0, "Mo": 0.0}, "lowest_empty_state_shares": {"O": 0.49, "Si": 0.51, "Hf": 0.0, "Sc": 0.0, "Mo": 0.0}, "threshold_shift_V": -2.621, "largest_force_left_eV_per_angstrom": 0.305, "dopants": {"Mo": {"effective_coordination_number": 4.02, "oxygen_bond_angstrom": 1.792, "share_of_its_oxygens_on_Si": 0.22, "share_of_its_oxygens_on_Hf": 0.44}, "Sc": {"effective_coordination_number": 4.7, "oxygen_bond_angstrom": 2.054, "share_of_its_oxygens_on_Si": 0.23, "share_of_its_oxygens_on_Hf": 0.62}}, "Si_O_Si_bridges": 43, "oxygens_on_one_Si": 9, "O_O_bonds": 0}, "structure_from_the_learned_potentials": {"cell_angstrom": [10.5, 10.5, 29.0], "elements": "O O Si O O O O Si Si O O Si O O O Si O O Si Si Si O O Si O O O Si O O Si Si O O O O O Si Si O O O Si Si O O Si O O Si O O O O O O O O O Si O Si Si O O O O Si Si O O Si O Hf O Hf O Hf Hf O O Hf Hf O O O O Hf O O O O O O O Hf O Hf O Hf O Hf O O Hf O O Hf O O O Hf O Hf O O O O O Hf O O O Hf O O O O Hf Hf O Hf Hf Hf O O O Hf O O O O O Hf O O O O O O O Sc O O O Sc O Mo O O Sc Sc O Mo Sc O Sc", "tags": "01110100010100111001001000001100110001001010111011101010000110101111011111221112112122221122211211111212211122222222111112111212122112122221122211111111111111111111111", "positions_angstrom": [[2.293, 9.936, 7.06], [7.763, 0.464, 9.863], [5.304, 7.656, 12.325], [4.219, 6.552, 12.95], [10.026, 10.475, 7.266], [9.794, 7.258, 11.967], [7.614, 9.796, 5.957], [3.198, 8.731, 6.466], [0.568, 2.601, 8.533], [6.549, 3.084, 16.126], [9.346, 1.275, 5.169], [4.693, 0.191, 13.617], [1.461, 1.271, 8.541], [9.196, 4.045, 5.3], [7.377, 4.17, 13.075], [6.554, 6.339, 9.749], [4.859, 9.218, 12.818], [6.15, 9.936, 8.112], [1.002, 10.329, 7.96], [7.74, 4.129, 11.509], [3.392, 6.002, 7.342], [3.493, 7.612, 7.619], [9.135, 4.899, 11.14], [0.441, 7.893, 5.666], [5.853, 1.203, 6.151], [0.282, 7.858, 7.307], [1.754, 5.787, 7.409], [6.083, 5.442, 6.608], [8.079, 6.948, 9.872], [4.949, 0.367, 10.207], [0.398, 6.431, 8.118], [9.341, 2.633, 6.089], [6.623, 4.851, 10.496], [3.831, 2.763, 10.264], [2.081, 8.043, 5.394], [0.166, 2.857, 6.991], [4.703, 9.292, 5.984], [3.129, 3.722, 9.266], [6.062, 10.117, 6.496], [10.09, 9.16, 5.084], [4.199, 1.306, 12.484], [6.029, 2.026, 8.611], [4.066, 5.738, 14.454], [9.2, 10.286, 5.86], [0.851, 9.531, 9.371], [1.553, 3.742, 9.186], [0.947, 10.285, 10.817], [9.614, 5.577, 7.522], [10.098, 0.668, 11.099], [3.8, 1.207, 10.97], [9.706, 2.454, 9.349], [6.267, 6.156, 8.051], [3.546, 0.436, 14.782], [4.55, 5.86, 6.141], [2.297, 0.685, 10.86], [10.116, 6.56, 5.154], [7.469, 5.895, 5.834], [5.995, 3.833, 6.612], [8.076, 2.392, 7.069], [6.255, 0.551, 9.272], [6.768, 7.326, 12.893], [9.087, 5.544, 5.945], [8.893, 1.513, 10.408], [3.85, 4.76, 8.312], [5.201, 6.482, 15.327], [9.348, 9.359, 13.355], [5.485, 7.279, 10.627], [0.054, 8.341, 12.881], [6.465, 2.39, 7.094], [7.994, 2.553, 11.231], [1.084, 9.182, 11.953], [9.402, 6.421, 10.675], [6.477, 4.842, 20.193], [8.283, 0.795, 19.737], [4.707, 0.458, 21.906], [8.199, 1.72, 23.485], [4.672, 9.782, 18.211], [1.204, 5.748, 19.616], [3.049, 3.041, 18.422], [6.445, 2.871, 23.914], [4.652, 4.397, 18.273], [3.12, 8.347, 18.632], [9.945, 4.305, 22.383], [10.075, 7.935, 16.746], [4.706, 5.708, 21.9], [9.952, 0.429, 23.859], [1.196, 0.463, 21.902], [4.701, 6.967, 23.482], [2.737, 8.721, 16.513], [8.07, 10.11, 15.786], [9.955, 8.12, 23.912], [8.202, 8.436, 22.099], [4.704, 8.434, 22.094], [6.411, 9.773, 20.239], [10.016, 5.585, 18.27], [4.7, 1.72, 23.485], [10.185, 1.808, 19.589], [4.556, 5.714, 19.812], [8.23, 9.844, 18.382], [6.39, 3.178, 18.24], [7.948, 4.569, 18.085], [1.197, 1.72, 23.484], [2.897, 4.457, 20.179], [1.196, 3.187, 22.092], [1.198, 6.971, 23.479], [3.047, 9.758, 20.234], [0.395, 0.12, 15.525], [9.79, 3.406, 18.328], [6.456, 0.429, 23.857], [4.699, 3.182, 22.09], [2.948, 5.678, 23.844], [9.952, 9.557, 22.386], [8.195, 5.713, 21.902], [2.948, 4.301, 22.38], [8.196, 3.186, 22.094], [1.191, 5.711, 21.899], [8.194, 2.089, 18.135], [1.947, 1.273, 17.877], [10.07, 7.136, 20.117], [9.789, 8.558, 18.712], [5.013, 7.309, 18.73], [2.949, 8.118, 23.91], [3.064, 1.807, 20.028], [4.734, 0.634, 19.722], [9.868, 4.379, 20.285], [6.45, 5.678, 23.858], [1.288, 3.983, 18.255], [6.449, 8.119, 23.916], [1.397, 7.304, 15.983], [6.455, 9.553, 22.388], [8.207, 0.462, 21.903], [1.313, 0.534, 19.723], [8.406, 5.781, 19.771], [6.448, 4.304, 22.384], [1.053, 3.555, 13.91], [9.947, 2.872, 23.912], [2.949, 0.428, 23.852], [8.201, 6.968, 23.486], [2.948, 2.869, 23.91], [7.944, 7.292, 18.444], [9.923, 9.924, 20.296], [1.201, 8.437, 22.088], [9.946, 5.679, 23.854], [2.952, 9.553, 22.385], [2.575, 5.711, 15.107], [10.12, 3.157, 16.216], [2.72, 3.116, 16.118], [5.895, 1.007, 14.308], [2.871, 6.979, 20.136], [0.854, 7.817, 14.126], [1.174, 9.355, 18.543], [8.132, 3.343, 14.979], [0.255, 5.563, 15.782], [4.65, 4.218, 14.244], [1.916, 6.722, 17.921], [6.64, 5.827, 14.127], [8.943, 1.69, 14.099], [1.195, 3.992, 15.523], [0.239, 6.474, 9.698], [8.14, 5.326, 15.256], [8.934, 6.231, 16.788], [4.828, 2.452, 15.302], [6.399, 1.867, 19.864], [9.298, 0.078, 14.734], [6.414, 8.771, 18.502], [4.736, 1.913, 17.793], [2.286, 0.126, 16.281]]}, "structure_after_r2SCAN": {"cell_angstrom": [10.5, 10.5, 29.0], "elements": "O O Si O O O O Si Si O O Si O O O Si O O Si Si Si O O Si O O O Si O O Si Si O O O O O Si Si O O O Si Si O O Si O O Si O O O O O O O O O Si O Si Si O O O O Si Si O O Si O Hf O Hf O Hf Hf O O Hf Hf O O O O Hf O O O O O O O Hf O Hf O Hf O Hf O O Hf O O Hf O O O Hf O Hf O O O O O Hf O O O Hf O O O O Hf Hf O Hf Hf Hf O O O Hf O O O O O Hf O O O O O O O Sc O O O Sc O Mo O O Sc Sc O Mo Sc O Sc", "tags": "01110100010100111001001000001100110001001010111011101010000110101111011111221112112122221122211211111212211122222222111112111212122112122221122211111111111111111111111", "positions_angstrom": [[2.293, 9.936, 7.06], [7.766, 0.416, 9.821], [5.457, 7.6, 12.226], [4.382, 6.478, 12.795], [10.026, 10.475, 7.266], [9.898, 7.161, 11.983], [7.614, 9.796, 5.957], [3.198, 8.731, 6.466], [0.568, 2.601, 8.533], [7.084, 3.096, 15.956], [9.346, 1.275, 5.169], [4.562, 0.009, 13.584], [1.461, 1.271, 8.541], [9.196, 4.045, 5.3], [7.718, 4.114, 13.028], [6.651, 6.313, 9.73], [4.959, 9.125, 12.686], [6.15, 9.936, 8.112], [1.002, 10.329, 7.96], [7.875, 4.085, 11.444], [3.392, 6.002, 7.342], [3.493, 7.612, 7.619], [9.271, 4.816, 11.011], [0.441, 7.893, 5.666], [5.853, 1.203, 6.151], [0.282, 7.858, 7.307], [1.754, 5.787, 7.409], [6.083, 5.442, 6.608], [8.188, 6.904, 9.838], [4.919, 0.354, 10.159], [0.398, 6.431, 8.118], [9.341, 2.633, 6.089], [6.735, 4.824, 10.471], [3.818, 2.742, 10.267], [2.081, 8.043, 5.394], [0.166, 2.857, 6.991], [4.703, 9.292, 5.984], [3.134, 3.739, 9.302], [6.062, 10.117, 6.496], [10.09, 9.16, 5.084], [4.307, 1.259, 12.474], [6.029, 2.026, 8.611], [4.455, 5.628, 14.248], [9.2, 10.286, 5.86], [0.87, 9.522, 9.354], [1.563, 3.737, 9.174], [0.967, 10.259, 10.814], [9.614, 5.577, 7.522], [10.097, 0.612, 11.086], [3.812, 1.182, 10.995], [9.706, 2.401, 9.326], [6.267, 6.156, 8.051], [3.198, -0.002, 14.424], [4.55, 5.86, 6.141], [2.302, 0.677, 10.876], [10.116, 6.56, 5.154], [7.469, 5.895, 5.834], [5.995, 3.833, 6.612], [8.076, 2.392, 7.069], [6.244, 0.544, 9.274], [6.939, 7.222, 12.716], [9.087, 5.544, 5.945], [8.901, 1.447, 10.381], [3.85, 4.76, 8.312], [5.507, 6.466, 15.131], [9.586, 9.125, 13.572], [5.585, 7.271, 10.529], [0.262, 8.189, 12.891], [6.465, 2.39, 7.094], [7.994, 2.496, 11.166], [1.127, 9.118, 11.891], [9.497, 6.37, 10.669], [7.078, 4.7, 19.903], [8.855, 0.689, 19.527], [5.325, 0.32, 21.654], [8.817, 1.582, 23.233], [5.279, 9.7, 17.939], [1.803, 5.64, 19.397], [3.616, 2.951, 18.21], [7.063, 2.733, 23.662], [5.212, 4.339, 18.016], [3.759, 8.247, 18.349], [10.563, 4.168, 22.131], [10.666, 7.815, 16.526], [5.325, 5.57, 21.649], [10.57, 0.292, 23.608], [1.814, 0.326, 21.65], [5.319, 6.83, 23.231], [3.237, 8.559, 16.279], [7.929, 9.373, 15.898], [10.573, 7.983, 23.66], [8.821, 8.298, 21.847], [5.322, 8.297, 21.842], [7.044, 9.689, 19.945], [10.611, 5.494, 18.066], [5.318, 1.582, 23.234], [10.769, 1.704, 19.38], [5.149, 5.646, 19.554], [8.898, 9.779, 18.158], [6.979, 3.147, 18.102], [8.565, 4.484, 17.837], [1.815, 1.583, 23.232], [3.492, 4.348, 19.92], [1.814, 3.05, 21.841], [1.816, 6.833, 23.227], [3.635, 9.629, 19.954], [0.226, -0.023, 15.81], [10.379, 3.289, 18.125], [7.074, 0.292, 23.605], [5.317, 3.044, 21.839], [3.567, 5.54, 23.593], [10.57, 9.42, 22.134], [8.813, 5.576, 21.65], [3.566, 4.163, 22.128], [8.815, 3.049, 21.843], [1.809, 5.573, 21.647], [8.749, 2.009, 17.939], [2.469, 1.22, 17.627], [10.689, 7.036, 19.899], [10.394, 8.466, 18.491], [5.64, 7.23, 18.454], [3.567, 7.98, 23.659], [3.651, 1.69, 19.784], [5.341, 0.509, 19.485], [10.466, 4.264, 20.044], [7.068, 5.541, 23.606], [1.852, 3.878, 17.966], [7.067, 7.982, 23.664], [1.959, 7.103, 15.79], [7.073, 9.416, 22.136], [8.825, 0.325, 21.652], [1.904, 0.441, 19.494], [9.022, 5.691, 19.543], [7.066, 4.167, 22.133], [1.519, 3.397, 13.694], [10.565, 2.734, 23.66], [3.567, 0.291, 23.601], [8.819, 6.83, 23.235], [3.566, 2.732, 23.658], [8.561, 7.219, 18.226], [10.564, 9.804, 20.061], [1.82, 8.3, 21.837], [10.564, 5.542, 23.603], [3.57, 9.416, 22.134], [2.991, 5.491, 14.915], [10.614, 2.98, 15.978], [3.258, 3.035, 15.882], [5.71, 0.717, 14.472], [3.49, 6.885, 19.875], [1.266, 7.623, 13.955], [1.753, 9.338, 18.187], [8.671, 3.318, 14.883], [0.722, 5.388, 15.572], [5.175, 4.188, 14.059], [2.493, 6.592, 17.706], [7.014, 5.777, 14.066], [8.702, 1.252, 14.365], [1.684, 3.836, 15.313], [0.33, 6.477, 9.691], [8.597, 5.323, 15.09], [9.493, 6.144, 16.603], [5.301, 2.452, 15.323], [6.965, 1.78, 19.66], [9.187, -0.312, 15.006], [7.047, 8.726, 18.09], [5.316, 1.877, 17.556], [2.322, -0.148, 16.195]]}, "run_times": ["melt and quench of 2 cells with the learned potential PET-MAD, 64 runs (167 atoms): 2,486 to 5,265 s each on 4 vCPUs (AMD EPYC, Intel Xeon).", "r²SCAN relaxation, 127 runs (167 atoms): 100 to 968 s each on 16 vCPUs (AMD EPYC, Intel Xeon).", "HSE06 single point, 4 runs (167 atoms): 435 to 449 s each on 16 vCPUs (AMD EPYC)."]}